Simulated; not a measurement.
{"formula": "AgRhTeO6", "space_group": "P-31c", "property": "Bader charges", "method": {"name": "r²SCAN, with Bader's analysis of the density", "program": "our DFT code", "known_error": "In our tests on over 100 crystals, our DFT code's and VASP's mean charges of an element differed by 0.01 e in the median, and by about 0.3 e at most, in perchlorates, where our DFT code's match a calculation with all the electrons."}, "notes": ["A Bader charge is not an oxidation state: in a salt it's usually smaller, and in an alloy it also counts how the atoms share the space.", "Our own script averages the atoms' charges, and gives any maximum of the density on a bond between two like atoms of a non-metal or metalloid to those atoms.", "Electrons between the atoms, as in an electride, count as an atom's unless the density has a maximum there.", "The values leave out spin–orbit coupling.", "The remaining notes are on the crystal's structure and ground state.", "Without a U, r²SCAN can turn an insulating oxide or halide with moments into a metal.", "The magnetic orders were compared without spin–orbit coupling, which is strong on Rh, and can change which is lowest.", "r²SCAN can give a metal moments that are too large, or that the real one lacks, and can choose the wrong order."], "caution": "The crystal's structure or ground state is in some doubt; see the notes after the results.", "values": {"mean_charges_e": {"Ag": 1.06, "Rh": 1.7, "Te": 3.3, "O": -1.01}, "mean_basin_volumes_Å3": {"Ag": 15.8, "Rh": 10.7, "Te": 9.0, "O": 12.6}}, "structure": {"cell": {"a": 5.178, "c": 9.551}, "sites": [["Ag", "2b", 0, 0, 0], ["Rh", "2c", "1/3", "2/3", 0.25], ["Te", "2d", "2/3", "1/3", 0.25], ["O", "12i", 0.0029, 0.372, 0.6371]], "relaxed_in": "r²SCAN", "starting_structure": "a calculated one from the Alexandria database"}, "ground_state": {"method": "r²SCAN", "program": "our DFT code", "energy_above_hull_meV_per_atom": 40, "magnetic_order": "antiferromagnetic"}, "notes_on_the_results": {"notes": ["The remaining notes are on the crystal's structure and ground state.", "A distortion to a lower symmetry strains the crystal by up to 2.1% and shifts atoms by up to 0.05 Å, which is averaged out in the structure that is given."]}, "run_times": {"this_property": ["Our DFT code, r²SCAN single point with Bader charges (18 atoms, 432 k-points, spin-polarised): 1.7 min on 16 vCPUs (AMD EPYC)."]}}